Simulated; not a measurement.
{"formula": "Ti3MnCo4", "space_group": "R-3m", "property": "magnetic moments under pressure", "method": {"name": "r²SCAN, from cells of slightly less and more volume with the shape and atoms relaxed, at 0 K", "program": "dft", "known_error": "In our tests of r²SCAN on three strongly magnetic metals, the net moment's fall with pressure was within 12% of the measured one in two of them, but three times too small in YFe₂, and in 29 crystals whose d ln m/d ln V was 1 or more, another meta-GGA found no magnetic order in half, and typically differed by a factor of two in the rest."}, "notes": ["The remaining notes are on the crystal's structure and ground state.", "r²SCAN can give a metal moments that are too large, or that the real one lacks, and can choose the wrong order."], "values": {"log_moment_slope_with_log_volume": 1.23, "hydrostatic_bulk_modulus_GPa": 164}, "structure": {"cell": {"a": 4.189, "c": 20.434}, "sites": [["Ti", "3a", 0, 0, 0], ["Ti", "6c", 0, 0, 0.2468], ["Mn", "3b", 0, 0, 0.5], ["Co", "6c", 0, 0, 0.1237], ["Co", "6c", 0, 0, 0.374]], "relaxed_in": "r²SCAN", "starting_structure": "a calculated one from the Alexandria database"}, "ground_state": {"method": "r²SCAN", "program": "dft", "energy_above_hull_meV_per_atom": 0, "magnetic_order": "ferromagnetic"}, "notes_on_the_results": {"notes": ["With 2% less and more volume (steps of 0.02 in ln V), and the shape and atoms relaxed, in the same magnetic order, the pressure changes by +3.43 and −3.13 GPa, which is a bulk modulus of 164 GPa. Each 1% of volume changes a by 0.33% and c by 0.34%.", "The integral of the spin density's size, which is 1.45 μB per atom, changes by −2.44% when squeezed and by +2.50% when stretched, so d ln m/d ln V is 1.23. The net moment changes by −0.023 and +0.017 μB per formula unit."]}, "run_times": {"this_property": ["r²SCAN relaxation in a fixed cell, 5 runs (8 atoms, 864 k-points, spin-polarised): from 13 s (1 step) to 23 s (3 steps) on 16 vCPUs (AMD EPYC), summing to 87 s."]}}